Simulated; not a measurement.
{"formula": "Ti5MoMn4", "space_group": "P4/mmm", "property": "orbital make-up of the electronic states", "method": {"name": "r²SCAN, with Löwdin's projections of the states", "program": "our DFT code", "known_error": "In our tests on 61 crystals, our DFT code and VASP agreed within 0.05 eV on a centre and 1 point on a share nine times in ten, but another choice of orbitals often changes a share by 10 to 60% of itself, and typically moves a centre by 0.1 eV, or by 0.3 for an early metal's d and 0.7 for a metal's p."}, "notes": ["Our DFT code projects the states on free atoms' orbitals, made orthogonal by Löwdin's method, and our own script averages over energy, so counts and shares are approximate.", "A shell's centre is the mean energy of the middle 80% of its filled states, over all its element's atoms, and its marks are the means around their 10% and 90% points. Its count includes its share of the bonds, so a formally empty shell has one too.", "Energies are from the Fermi level, and states are counted down to −12 eV, or −17 for Ti 3d and Mo 4d. A shell may have gaps between its marks, so its centre is a mean and needn't be a level. Weight in a distant band can pull a mark far out, and the centre too.", "Densities of states are of both spins, and are converged to about 5%, except beside narrow peaks and in dips. Those at the Fermi level are averaged over about 0.1 eV, so beside a steep edge they take in its tail.", "The rest of the states lies in shells that aren't named, such as most elements' outer s, or in no orbital, as between the atoms. Most metals' empty p shells aren't projected on, so their neighbours' counts and shares take in part of that weight.", "The remaining notes are on the crystal's structure and ground state.", "r²SCAN can give a metal moments that are too large, or that the real one lacks, and can choose the wrong order.", "r²SCAN's large moments on Mn made several metals' volumes over 5% too large in our tests."], "values": {"filled_shells": {"Ti 3d": {"electrons_per_atom": 2.9, "centre_eV": -1.6, "lower_mark_eV": -3.3, "upper_mark_eV": -0.3}, "Mo 4d": {"electrons_per_atom": 5.6, "centre_eV": -1.82, "lower_mark_eV": -3.4, "upper_mark_eV": -0.5}, "Mn 3d": {"electrons_per_atom": 5.8, "centre_eV": -2.27, "lower_mark_eV": -3.4, "upper_mark_eV": -0.6}}, "states_at_the_fermi_level_per_eV_per_atom": 1.19, "mean_states_per_eV_per_atom_in_ranges_from_the_fermi_level": {"−1.5 to 0 eV": 1.16, "−0.3 to 0 eV": 1.31, "0 to 0.3 eV": 1.05, "0 to 1.5 eV": 0.84}, "shares_at_the_fermi_level_percent": {"Ti 3d": 43, "Mn 3d": 33, "Mo 4d": 7, "the rest": 16}, "states_at_the_fermi_level_per_eV_per_atom_of_its_element": {"Ti 3d": 1.03, "Mo 4d": 0.88, "Mn 3d": 0.97}}, "structure": {"cell": {"a": 3.153, "c": 15.162}, "sites": [["Ti", "1a", 0, 0, 0], ["Ti", "2g", 0, 0, 0.197], ["Ti", "2g", 0, 0, 0.4006], ["Mo", "1d", 0.5, 0.5, 0.5], ["Mn", "2h", 0.5, 0.5, 0.0994], ["Mn", "2h", 0.5, 0.5, 0.2932]], "relaxed_in": "r²SCAN", "starting_structure": "a calculated one from the Alexandria database"}, "ground_state": {"method": "r²SCAN", "program": "our DFT code", "energy_above_hull_meV_per_atom": 21, "magnetic_order": "antiferromagnetic"}, "notes_on_the_results": {"notes": ["Within 1.5 eV of the Fermi level the density of states, per eV and atom and averaged over about 0.1 eV, is highest (1.35) at −0.20 eV. Within 1.5 eV of the Fermi level it is lowest (0.57) at +0.95 eV."]}, "run_times": {"this_property": ["Our DFT code, r²SCAN single point with density of states (20 atoms, 363 k-points, 1,323-point k-mesh for the density of states, spin-polarised): 2.9 min on 16 vCPUs (AMD EPYC)."]}}